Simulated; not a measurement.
{"formula": "Zr6PtSn2", "space_group": "P-62m", "property": "plasma frequency and Fermi velocity", "method": {"name": "r²SCAN", "program": "The DFT code and BoltzTraP2 26.3.1", "known_error": "In our tests on 28 metals, its plasma frequencies missed the measured ones by 13% in the median and were mostly too high, most of all in the magnets Fe and FeSn, at 1.7 and 2.6 times the measured."}, "notes": ["BoltzTraP2 interpolated the bands from 120 irreducible k-points. The sums over the Fermi surface are at 300 K, without spin–orbit coupling. The plasma frequency is Drude's, unscreened. All electrons are taken to have one mean free path λ, which isn't calculated. Correlations that make electrons heavier are left out."], "values": {"plasma_frequency_eV": 3.64, "rms_fermi_velocity_1e5_m_per_s": 3.83, "resistivity_times_mean_free_path_1e-16_ohm_m2": 14.5, "lowest_plasma_frequency_eV": 2.18, "highest_plasma_frequency_eV": 5.5, "resistivity_times_mean_free_path_along_best_axis_1e-16_ohm_m2": 6.53, "resistivity_times_mean_free_path_along_worst_axis_1e-16_ohm_m2": 36.9}, "structure": {"cell": {"a": 7.997, "c": 3.6}, "sites": [["Zr", "3f", 0.4013, 0, 0], ["Zr", "3g", 0.7466, 0, 0.5], ["Pt", "1a", 0, 0, 0], ["Sn", "2d", "1/3", "2/3", 0.5]], "relaxed_in": "r²SCAN", "starting_structure": "a calculated one from the Open Quantum Materials Database"}, "ground_state": {"method": "r²SCAN", "program": "dft", "energy_above_hull_meV_per_atom": 0, "magnetic_order": "none"}, "notes_on_the_results": {"notes": ["The plasma frequency is 2.18 eV in the ab plane and 5.50 along c, with a root mean square of 3.64. On their own k-mesh, these sums have 0.77 states per eV and atom at the Fermi level.", "The resistivity times λ is 36.9 × 10⁻¹⁶ Ω m² in the ab plane and 6.53 along c, with a harmonic mean of 14.5."]}, "run_times": {"this_property": ["r²SCAN single point with band energies (9 atoms, 275 k-points, bands at 49 k-points): 19 s on 4 vCPUs (AMD EPYC).", "r²SCAN single point with band energies, 2 runs (9 atoms, 275 k-points): 11 s (bands at 120 k-points) and 23 s (bands at 320 k-points) on 16 vCPUs (AMD EPYC).", "BoltzTraP2, band interpolation and Boltzmann transport, 2 runs (9 atoms, 10 bands): 4 s (49 irreducible k-points) and 4 s (120 irreducible k-points) on 4 vCPUs (AMD EPYC).", "Together these used 11 vCPU-minutes."]}}